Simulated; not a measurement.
{"formula": "Ni2IrPd", "space_group": "R-3m", "property": "Bader charges", "method": {"name": "r²SCAN, with Bader's analysis of the density", "program": "our DFT code", "known_error": "In our tests on over 100 crystals, our DFT code's and VASP's mean charges of an element differed by 0.01 e in the median, and by about 0.3 e at most, in perchlorates, where our DFT code's match a calculation with all the electrons."}, "notes": ["A Bader charge is not an oxidation state: in a salt it's usually smaller, and in an alloy it also counts how the atoms share the space.", "Our own script averages the atoms' charges, and gives any maximum of the density on a bond between two like atoms of a non-metal or metalloid to those atoms.", "Electrons between the atoms, as in an electride, count as an atom's unless the density has a maximum there.", "The values leave out spin–orbit coupling.", "The remaining notes are on the crystal's structure and ground state.", "r²SCAN can give a metal moments that are too large, or that the real one lacks, and can choose the wrong order."], "values": {"mean_charges_e": {"Ni": 0.27, "Ir": -0.3, "Pd": -0.24}, "mean_basin_volumes_Å3": {"Ni": 10.7, "Ir": 15.2, "Pd": 14.8}}, "structure": {"cell": {"a": 2.67, "c": 25.027}, "sites": [["Ni", "6c", 0, 0, 0.2512], ["Ir", "3a", 0, 0, 0], ["Pd", "3b", 0, 0, 0.5]], "relaxed_in": "r²SCAN", "starting_structure": "a calculated one from the Alexandria database"}, "ground_state": {"method": "r²SCAN", "program": "our DFT code", "energy_above_hull_meV_per_atom": 56, "magnetic_order": "antiferromagnetic"}, "run_times": {"this_property": ["Our DFT code, r²SCAN single point with Bader charges (8 atoms, 2,700 k-points, spin-polarised): 76 s on 16 vCPUs (Intel Xeon)."]}}